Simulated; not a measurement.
{"material": "amorphous Ga₀.₉Ta₀.₁O₁.₆ on monolayer MoSe₂", "family": "amorphous insulators on monolayer channels", "design": {"channel": "MoSe2", "host": "Ga", "guest": "Ta", "share": 0.1, "nitrogen": 0}, "what": "one cell of amorphous Ga₀.₉Ta₀.₁O₁.₆", "formula": "Ga41Ta5O74", "method": "Quenched from the melt with the learned potential PET-MAD, which also gave the vibrations, and relaxed with its cell in r²SCAN (our DFT code). The gap with vibrations is from one snapshot, so its difference from the gap at rest is noisy. A gap is at Γ. It passes over one filled level for every 20 anions, and up to as many empty ones that are spread over fewer than ten atoms. The optical permittivity is from r²SCAN in VASP.", "check_against_measurements": {"summary": "This method failed its check, against 20 barriers for holes by photoemission on MoS₂ and WS₂ of one or more layers. A change of insulator was 1.31 eV off (root mean square), where 0.5 was allowed and predicting no change gives 1.28. The values were 1.0 eV off, and the worst, one each of TiO₂ and ZnO, 2.5 eV. Three changes of channel on silica were 0.95 eV off, against 0.57. Six conduction edges by internal photoemission were from 0.4 eV too low to 1.4 eV too high. These figures are from before hydrogen was tethered to the anions in the melt. The channel's gap, which the barrier for electrons subtracts, is unchecked, as are the density, the permittivity and the bonds.", "properties": {}}, "caveats": ["By our own rule, a cell is partly crystallised if its cations' strongest Bragg peak is over half a perfect crystal's. Glassy ones have 0.15 to 0.4 of it, and some lie between.", "The hybrid's gaps of these glasses can miss those of real films by about 2 eV either way. Silica's is 9.9 eV against a measured 8.9 (Afanas'ev and Stesmans, 2000)."], "quench_ps": 15.0, "partly_crystallised": false, "density_g_cm3": 5.603, "optical_permittivity_zz": 3.607, "gap_ev": {"r2scan": 2.887, "hse06": 4.063, "dielectric_dependent_pbe0": 5.082, "dielectric_dependent_pbe0_with_vibrations": 4.992}, "cations": {"Ga": {"anions_around": 4.512, "median_bond_angstrom": 1.89}, "Ta": {"anions_around": 6.0, "median_bond_angstrom": 2.008}}, "largest_force_left_ev_angstrom": 0.049, "structure_from_learned_potential": {"lattice_angstrom": [[11.394, 0.0, 0.0], [0.0, 11.394, 0.0], [0.0, 0.0, 11.394]], "sites_fractional": [["O", 0.6763, 0.8362, 0.1567], ["Ga", 0.9217, 0.5818, 0.4491], ["O", 0.8121, 0.3747, 0.6691], ["O", 0.0617, 0.5414, 0.1478], ["Ga", 0.4976, 0.5875, 0.1227], ["O", 0.7368, 0.1632, 0.2626], ["Ga", 0.0828, 0.6932, 0.7935], ["O", 0.0151, 0.6971, 0.9321], ["O", 0.1578, 0.2431, 0.5124], ["Ga", 0.7645, 0.8101, 0.7913], ["O", 0.8587, 0.4435, 0.9847], ["O", 0.4997, 0.107, 0.8629], ["O", 0.6328, 0.2788, 0.0297], ["Ta", 0.7218, 0.018, 0.1858], ["O", 0.4108, 0.9474, 0.2335], ["O", 0.9282, 0.7465, 0.4594], ["O", 0.4325, 0.4587, 0.2029], ["O", 0.4574, 0.7368, 0.1938], ["Ga", 0.1114, 0.1689, 0.3066], ["Ga", 0.9048, 0.4964, 0.1366], ["O", 0.8387, 0.1996, 0.8666], ["O", 0.6239, 0.9869, 0.3282], ["O", 0.2891, 0.7256, 0.5952], ["O", 0.0104, 0.8108, 0.1499], ["O", 0.0042, 0.5514, 0.7306], ["Ga", 0.8807, 0.044, 0.9069], ["Ga", 0.7533, 0.5798, 0.9571], ["O", 0.9609, 0.1622, 0.377], ["Ga", 0.5351, 0.8486, 0.299], ["Ga", 0.0806, 0.6895, 0.0724], ["O", 0.5942, 0.4108, 0.4225], ["Ga", 0.3229, 0.7188, 0.9344], ["O", 0.0337, 0.4791, 0.4795], ["Ga", 0.183, 0.978, 0.9237], ["Ga", 0.5849, 0.8078, 0.0219], ["O", 0.0815, 0.8119, 0.685], ["O", 0.4325, 0.5942, 0.4334], ["Ga", 0.3909, 0.1065, 0.2454], ["O", 0.351, 0.3378, 0.4575], ["Ga", 0.2455, 0.8697, 0.685], ["O", 0.0934, 0.1525, 0.1423], ["O", 0.2633, 0.118, 0.3515], ["O", 0.4623, 0.1023, 0.4964], ["Ga", 0.7364, 0.0525, 0.6026], ["O", 0.6892, 0.4566, 0.8521], ["Ga", 0.6887, 0.3378, 0.5512], ["O", 0.658, 0.8803, 0.8896], ["Ga", 0.0042, 0.9624, 0.673], ["O", 0.799, 0.5969, 0.5619], ["Ga", 0.3247, 0.5911, 0.6768], ["Ga", 0.3226, 0.4298, 0.9414], ["O", 0.2293, 0.1365, 0.9136], ["O", 0.4435, 0.8373, 0.9511], ["O", 0.5995, 0.0384, 0.0789], ["O", 0.2509, 0.5001, 0.339], ["Ga", 0.8396, 0.5355, 0.7092], ["Ga", 0.1847, 0.1924, 0.7655], ["O", 0.2128, 0.3684, 0.8419], ["O", 0.4952, 0.2191, 0.2913], ["O", 0.3758, 0.1625, 0.0937], ["O", 0.8295, 0.3723, 0.2086], ["O", 0.8336, 0.6399, 0.0914], ["Ga", 0.5456, 0.4472, 0.782], ["Ta", 0.4378, 0.4477, 0.3648], ["O", 0.8057, 0.3741, 0.4343], ["O", 0.5706, 0.3196, 0.673], ["O", 0.8743, 0.959, 0.2589], ["Ga", 0.8984, 0.2462, 0.7171], ["O", 0.4783, 0.8388, 0.4559], ["O", 0.7015, 0.794, 0.6459], ["Ga", 0.5224, 0.1682, 0.0159], ["Ga", 0.4619, 0.2225, 0.7539], ["Ga", 0.1162, 0.4377, 0.7376], ["O", 0.1963, 0.9459, 0.0936], ["O", 0.4469, 0.3458, 0.8689], ["O", 0.6964, 0.1785, 0.5042], ["O", 0.2354, 0.6218, 0.8139], ["O", 0.4096, 0.9041, 0.7124], ["O", 0.0276, 0.9998, 0.9638], ["O", 0.6099, 0.6469, 0.0073], ["Ga", 0.7222, 0.4592, 0.3154], ["Ga", 0.4626, 0.9573, 0.5685], ["O", 0.8008, 0.943, 0.4962], ["Ga", 0.2215, 0.2045, 0.0579], ["Ga", 0.1804, 0.9335, 0.4218], ["O", 0.1313, 0.0341, 0.7457], ["O", 0.0864, 0.9904, 0.2997], ["O", 0.8756, 0.9306, 0.7872], ["Ta", 0.0178, 0.9697, 0.1382], ["O", 0.6793, 0.7519, 0.365], ["O", 0.8474, 0.0235, 0.0634], ["O", 0.6007, 0.0062, 0.6695], ["O", 0.3238, 0.1939, 0.6763], ["O", 0.6352, 0.5605, 0.2224], ["O", 0.4742, 0.568, 0.7148], ["O", 0.0523, 0.2854, 0.7241], ["O", 0.2772, 0.9659, 0.5466], ["Ga", 0.3003, 0.8362, 0.18], ["Ga", 0.1818, 0.4454, 0.2014], ["Ga", 0.7413, 0.689, 0.2175], ["Ga", 0.5876, 0.1389, 0.3903], ["O", 0.845, 0.5791, 0.3076], ["O", 0.3929, 0.5686, 0.9851], ["O", 0.2463, 0.8029, 0.343], ["O", 0.7994, 0.6549, 0.818], ["O", 0.042, 0.9626, 0.5131], ["O", 0.2415, 0.715, 0.0818], ["O", 0.2248, 0.4732, 0.6148], ["Ga", 0.8505, 0.2617, 0.3259], ["Ga", 0.9311, 0.0004, 0.4044], ["O", 0.1172, 0.3329, 0.3017], ["O", 0.2409, 0.3672, 0.0734], ["Ga", 0.3132, 0.1725, 0.5074], ["Ga", 0.5202, 0.9473, 0.8211], ["Ga", 0.3538, 0.7337, 0.4476], ["Ga", 0.7536, 0.3255, 0.9452], ["Ta", 0.7711, 0.7719, 0.5009], ["Ta", 0.1749, 0.3985, 0.4622], ["O", 0.234, 0.8431, 0.855], ["O", 0.8851, 0.1038, 0.6454]]}, "structure_after_r2scan": {"lattice_angstrom": [[11.431, 0.028, 0.054], [0.028, 11.149, 0.045], [0.054, 0.045, 11.505]], "sites_fractional": [["O", 0.6788, 0.8382, 0.1554], ["Ga", 0.921, 0.5809, 0.4468], ["O", 0.8126, 0.3752, 0.6704], ["O", 0.0612, 0.5393, 0.149], ["Ga", 0.4989, 0.5861, 0.1212], ["O", 0.7315, 0.1688, 0.2658], ["Ga", 0.0858, 0.6933, 0.7965], ["O", 0.0181, 0.6932, 0.9343], ["O", 0.1568, 0.2401, 0.5132], ["Ga", 0.762, 0.8112, 0.7872], ["O", 0.8608, 0.4383, 0.9819], ["O", 0.4986, 0.1081, 0.8625], ["O", 0.6328, 0.2767, 0.0307], ["Ta", 0.7201, 0.022, 0.1857], ["O", 0.4101, 0.9497, 0.2355], ["O", 0.9242, 0.7502, 0.4581], ["O", 0.4286, 0.4577, 0.2008], ["O", 0.4576, 0.738, 0.1923], ["Ga", 0.1091, 0.1674, 0.3057], ["Ga", 0.9073, 0.4918, 0.1292], ["O", 0.8388, 0.1969, 0.865], ["O", 0.6206, 0.9901, 0.3263], ["O", 0.2887, 0.7295, 0.596], ["O", 0.0073, 0.8077, 0.1501], ["O", 0.0063, 0.5524, 0.7309], ["Ga", 0.881, 0.0392, 0.9077], ["Ga", 0.7537, 0.5797, 0.9564], ["O", 0.9597, 0.1594, 0.3777], ["Ga", 0.533, 0.8488, 0.3013], ["Ga", 0.0833, 0.6883, 0.0725], ["O", 0.5971, 0.4087, 0.4209], ["Ga", 0.3256, 0.7181, 0.9351], ["O", 0.0365, 0.4821, 0.4806], ["Ga", 0.184, 0.9728, 0.9313], ["Ga", 0.5861, 0.8142, 0.0225], ["O", 0.0831, 0.8115, 0.6861], ["O", 0.4339, 0.588, 0.4336], ["Ga", 0.3899, 0.1115, 0.2478], ["O", 0.3494, 0.3345, 0.4562], ["Ga", 0.2426, 0.8793, 0.6863], ["O", 0.0906, 0.1536, 0.1424], ["O", 0.2598, 0.1126, 0.3507], ["O", 0.4627, 0.1033, 0.4948], ["Ga", 0.7367, 0.0529, 0.6004], ["O", 0.6868, 0.4561, 0.8565], ["Ga", 0.6911, 0.342, 0.5521], ["O", 0.6581, 0.8834, 0.8868], ["Ga", 0.0049, 0.9639, 0.6713], ["O", 0.7991, 0.5958, 0.5621], ["Ga", 0.3255, 0.5923, 0.6771], ["Ga", 0.3205, 0.4316, 0.9375], ["O", 0.2281, 0.133, 0.9169], ["O", 0.4445, 0.8409, 0.9503], ["O", 0.5975, 0.0363, 0.0789], ["O", 0.2527, 0.5018, 0.3388], ["Ga", 0.8446, 0.5369, 0.708], ["Ga", 0.1877, 0.1926, 0.7696], ["O", 0.2138, 0.3637, 0.8396], ["O", 0.4908, 0.2288, 0.2949], ["O", 0.3751, 0.1656, 0.0958], ["O", 0.8314, 0.3731, 0.2108], ["O", 0.8322, 0.6368, 0.0899], ["Ga", 0.5467, 0.4518, 0.7838], ["Ta", 0.4405, 0.4396, 0.3612], ["O", 0.8096, 0.3788, 0.4358], ["O", 0.5722, 0.3244, 0.6728], ["O", 0.8709, 0.9607, 0.2581], ["Ga", 0.9, 0.245, 0.7176], ["O", 0.4768, 0.8373, 0.4576], ["O", 0.6992, 0.7943, 0.6438], ["Ga", 0.5196, 0.1679, 0.0137], ["Ga", 0.4627, 0.2246, 0.751], ["Ga", 0.1189, 0.4368, 0.7357], ["O", 0.1958, 0.9445, 0.0973], ["O", 0.4462, 0.3469, 0.8671], ["O", 0.6963, 0.1809, 0.5036], ["O", 0.2368, 0.6149, 0.8156], ["O", 0.407, 0.9075, 0.7117], ["O", 0.027, 0.9944, 0.9656], ["O", 0.6108, 0.6496, 0.0071], ["Ga", 0.7235, 0.4613, 0.3151], ["Ga", 0.4669, 0.9566, 0.5696], ["O", 0.7981, 0.9435, 0.4929], ["Ga", 0.2203, 0.2043, 0.0584], ["Ga", 0.1832, 0.9366, 0.4195], ["O", 0.1345, 0.0322, 0.7432], ["O", 0.0821, 0.9853, 0.299], ["O", 0.8787, 0.9268, 0.788], ["Ta", 0.0137, 0.9697, 0.1391], ["O", 0.6751, 0.7532, 0.3637], ["O", 0.8469, 0.0281, 0.0644], ["O", 0.6007, 0.0077, 0.6691], ["O", 0.3251, 0.1927, 0.6779], ["O", 0.634, 0.5604, 0.2212], ["O", 0.4749, 0.5752, 0.7166], ["O", 0.0527, 0.2833, 0.725], ["O", 0.276, 0.976, 0.5451], ["Ga", 0.3024, 0.8346, 0.1826], ["Ga", 0.1863, 0.4476, 0.2021], ["Ga", 0.7417, 0.69, 0.2162], ["Ga", 0.587, 0.1447, 0.3904], ["O", 0.8416, 0.5846, 0.3097], ["O", 0.3965, 0.5685, 0.9832], ["O", 0.249, 0.8018, 0.3449], ["O", 0.8015, 0.6547, 0.817], ["O", 0.0438, 0.961, 0.5124], ["O", 0.2434, 0.7127, 0.0828], ["O", 0.2271, 0.4729, 0.6141], ["Ga", 0.8499, 0.2615, 0.3294], ["Ga", 0.9324, 0.9926, 0.4036], ["O", 0.1211, 0.3327, 0.3027], ["O", 0.2374, 0.3704, 0.0697], ["Ga", 0.3073, 0.1606, 0.5127], ["Ga", 0.5172, 0.9465, 0.8204], ["Ga", 0.3536, 0.7289, 0.4495], ["Ga", 0.7528, 0.3221, 0.944], ["Ta", 0.7662, 0.769, 0.4986], ["Ta", 0.1774, 0.3985, 0.4623], ["O", 0.2344, 0.8398, 0.8561], ["O", 0.8854, 0.1021, 0.6435]]}, "run_times": ["r²SCAN and HSE06 on the channel in our DFT code, 2 runs (3 to 12 atoms): 10 to 58 s each on 16 vCPUs (AMD EPYC).", "melt, quench and vibrations of the glass with PET-MAD, 6 runs (120 atoms): 2,611 to 5,065 s each on 4 vCPUs (AMD EPYC).", "r²SCAN relaxation of the glass in our DFT code, 6 runs (120 atoms): 136 to 478 s each on 16 vCPUs (AMD EPYC, Intel Xeon).", "levels of the glass in our DFT code, once with HSE06 and twice with dielectric-dependent PBE0, 6 runs (120 atoms): 366 to 683 s each on 16 vCPUs (AMD EPYC).", "melt and quench of the film with PET-MAD, 16 runs (152 atoms): 1,790 to 2,991 s each on 4 vCPUs (AMD EPYC).", "relaxation of the sheet on the film with PET-MAD and D3, 16 runs (188 atoms): 511 to 848 s each on 4 vCPUs (AMD EPYC).", "r²SCAN+rVV10 relaxation of the stack in our DFT code, 16 runs (188 atoms): 92 to 250 s each on 16 vCPUs (AMD EPYC, Intel Xeon)."]}